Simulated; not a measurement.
{"formula": "Sr2MgPd2", "space_group": "Fdd2", "property": "Bader charges", "method": {"name": "r²SCAN, with Bader's analysis of the density", "program": "our DFT code", "known_error": "In our tests on over 100 crystals, our DFT code's and VASP's mean charges of an element differed by 0.01 e in the median, and by about 0.3 e at most, in perchlorates, where our DFT code's match a calculation with all the electrons."}, "notes": ["A Bader charge is not an oxidation state: in a salt it's usually smaller, and in an alloy it also counts how the atoms share the space.", "Our own script averages the atoms' charges, and gives any maximum of the density on a bond between two like atoms of a non-metal or metalloid to those atoms.", "Electrons between the atoms, as in an electride, count as an atom's unless the density has a maximum there."], "caution": "The crystal's structure or ground state is in some doubt; see the notes after the results.", "structure": {"cell": {"a": 10.529, "b": 16.262, "c": 6.043}, "sites": [["Sr", "16b", 0.0799, 0.1994, 0], ["Mg", "8a", 0, 0, 0.2696], ["Pd", "16b", 0.0826, 0.1274, 0.5067]], "relaxed_in": "r²SCAN", "starting_structure": "a calculated one, made by putting other elements into a structure from the Materials Project or the Crystallography Open Database and relaxing it with the learned potential PET-OMat"}, "values": {"mean_charges_e": {"Sr": 1.27, "Mg": 1.05, "Pd": -1.79}, "mean_basin_volumes_Å3": {"Sr": 21.5, "Mg": 13.9, "Pd": 36.2}}, "ground_state": {"method": "r²SCAN", "program": "our DFT code", "energy_above_hull_meV_per_atom": 9, "magnetic_order": "none"}, "notes_on_the_results": {"notes": ["The remaining notes are on the crystal's structure and ground state.", "Another structure of this formula, one built by analogy with a form of Ca₂MgPd₂, in space group Immm, lies 5 meV per atom below the crystal."]}, "run_times": {"this_property": ["Our DFT code, r²SCAN single point with Bader charges (10 atoms, 324 k-points): 59 s on 4 vCPUs (AMD EPYC)."]}}